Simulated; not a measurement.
{"formula": "EuIn2As2", "space_group": "P6_3/mmc", "property": "sound speeds, the Debye temperature, and rough estimates of the thermal conductivity", "method": {"name": "Christoffel's equation for sound, starting from the crystal as relaxed in PBEsol", "program": "dft", "run_in": "PBEsol", "by_quantity": ["Debye temperature, longitudinal speed of sound, transverse speed of sound: PBEsol, from the elastic constants"], "in_general": "The elastic constants, from strained cells in the ground state's own method, give the speeds and the Debye temperature. Cahill's model gives the conductivity of a glass, and Slack's formula a rough one for the crystal, with no scattering calculated and the anharmonicity guessed from Poisson's ratio. In our test on 51 measured crystals, with r²SCAN's elastic constants, Slack's was typically off by a factor of 2.6, either way. The ground state's own program gives the stresses. Our own scripts fit the elastic constants to them, and apply the published formulas."}, "caution": "Some of these results are doubtful; see the notes after them.", "values": {"longitudinal_sound_speed_of_a_polycrystal_in_km/s": 3.66, "shear_sound_speed_of_a_polycrystal_in_km/s": 2.05, "Debye_mean_of_the_sound_speeds_in_km/s": 2.28, "highest_sound_speed_in_any_direction_in_km/s": 3.72, "lowest_sound_speed_in_any_direction_in_km/s": 1.97, "acoustic_impedance_of_a_polycrystal_in_MRayl": 24.0, "Debye_temperature_from_the_elastic_constants_in_K": 227, "least_lattice_thermal_conductivity_at_300_K_by_Cahill's_model_in_W/(m_K)": 0.46, "lattice_thermal_conductivity_at_300_K_by_Slack's_formula_in_W/(m_K)": null}, "structure": {"cell": {"a": 4.21, "c": 17.504}, "sites": [["Eu", "2a", 0, 0, 0], ["In", "4f", "1/3", "2/3", 0.1706], ["As", "4f", "1/3", "2/3", 0.6031]], "relaxed_in": "PBEsol", "starting_structure": "a measured one from the Crystallography Open Database"}, "notes_on_the_results": {"notes": ["Sound, from the elastic constants by the DFT code's PBEsol: in a polycrystal 3.66 km/s lengthwise and 2.05 in shear, from a bulk modulus of 51.1 GPa, a shear modulus of 27.6 GPa and a density of 6.57 g/cm³. Its acoustic impedance is 24.0 MRayl.", "The three waves' speeds in km/s are 3.72, 2.11 and 2.05 along a; 3.47, 2.05 and 2.05 along c. Over all directions they range from 1.97 to 3.72.", "Debye temperature: 227 K, from a mean speed of 2.28 km/s, which is over the single crystal's directions and weights the slowest waves most.", "Cahill's model gives 0.46 W/(m K) at 300 K for the conductivity that its lattice would have as a glass, which is roughly the least that it could have.", "In PBEsol it is a metal, whose electrons carry and scatter heat, so Slack's estimate is left out.", "A strain moves atoms by up to 0.08 Å, so a constant may depend on the strain's size."]}, "run_times": {"this_calculation": ["PBEsol relaxation in a fixed cell for the elastic constants, 5 runs (10 atoms, 1,024 k-points, spin-polarised): from 48 s (4 steps) to 4.1 min (5 steps) on 16 vCPUs, summing to 15 min.", "PBEsol single point for the elastic constants (10 atoms, 1,024 k-points, spin-polarised): 99 s on 16 vCPUs (Intel Xeon).", "Together these used 4.4 vCPU-hours."]}}